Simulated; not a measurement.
{"formula": "ZnC3N2H10Te", "space_group": "Pbcm", "property": "a calculation that gave no result", "of": {"calculation": "a search for hops in a learned potential", "settings": {"ion": "Zn", "by": "vacancy"}}, "method": {"name": "a search for hops in a learned potential, for the crystal as relaxed in r²SCAN+rVV10", "program": "UPET 0.3.1, and the DFT code"}, "notes": ["The remaining notes are on the crystal's structure and ground state.", "The gap in r²SCAN+rVV10 is typically 20 to 30% too narrow, by our tests."], "structure": {"cell": {"a": 9.835, "b": 6.961, "c": 10.195}, "sites": [["N", "8e", 0.2053, 0.0432, 0.108], ["H", "4d", 0.3893, 0.2523, 0.25], ["H", "4d", 0.4812, 0.578, 0.25], ["H", "8e", 0.1765, 0.4966, 0.5151], ["H", "8e", 0.1846, 0.1868, 0.1163], ["H", "8e", 0.3705, 0.6436, 0.6204], ["H", "8e", 0.4078, 0.0752, 0.0399], ["Zn", "4d", 0.0881, 0.9063, 0.25], ["C", "4d", 0.4082, 0.097, 0.25], ["C", "8e", 0.353, 0.0119, 0.1231], ["Te", "4d", 0.154, 0.5469, 0.25]], "relaxed_in": "r²SCAN+rVV10", "starting_structure": "a measured one from the Crystallography Open Database"}, "ground_state": {"method": "r²SCAN+rVV10", "program": "dft", "energy_above_hull_meV_per_atom": 51, "magnetic_order": "none"}, "notes_on_the_results": {"notes": ["No barrier is given for Zn by vacancies, since the search in the learned potential failed to reach the saddle of a hop that may decide the barrier, and a second search, in PET-OMat, gave no sound path either. So DFT had no sound path to calculate. The search ran in the learned potential PET-MAD, in a supercell of 136 atoms that repeats every 12.0 Å, with the crystal's lattice held. The vacancy and its saddles were then relaxed again in a cell of 272 atoms (13.9 Å), whose energies are given. The potential has no notion of charge. The vacancy is on a single site (3 atoms of H have moved up to 2.1 Å). Energies are counted from the vacancy's lowest form. The lowest hops are one of 5.54 Å in the bc plane, with its saddle at 1.17 eV; one of 5.54 Å, at 2.16 eV. Of 3 candidate hops, 2 were followed to a saddle. As the potential relaxes them, without DFT, the hops that it followed to a saddle cross the crystal along c at 1.17 eV, which is at best an upper limit. That figure doesn't count as a value. Halfway along, and roughly relaxed by the potential in the smaller cell, one hop whose saddle wasn't reached lies at 0.94 eV. The search broke down there, so that is no result. Its band had its highest image at 0.97 eV when given up, which is no result either. The search was then repeated with PET-OMat as the potential. Halfway along, and roughly relaxed by the potential in the smaller cell, one hop whose saddle wasn't reached lies at 0.67 eV. The search broke down there, so that is no result. Every barrier, place, length and energy here, but the perfect crystal's, comes from structures that the learned potential relaxed and DFT didn't. Fixed settings of the search for hops, unless a run says otherwise: BFGS relaxes the defect's forms to 0.015 eV/Å or for 150 steps, whichever comes first. Each hop is first relaxed halfway along, in up to 5 of the roomiest ways past the atoms in between. Only hops that may bear on a barrier, and a few more, get a band, by one of those ways. Another way gets one only if its middle lies below that band's top, so a lower way can be missed. A band starts with 5 to 9 images between its ends, and has springs of 1 eV/Å² and the improved tangent. FIRE moves it to 0.3 eV/Å or for 25 steps, and then, with its top image climbing and looser limits for the others, to 0.04 eV/Å or for 80 steps. A band that passes a resting place is split there. A top image that hasn't settled is then moved on its own, by BFGS. A hop is given up if its ends relax to other places, if over 0.12 eV/Å is left on its top image, or if an atom jumps over 2.2 Å between images. In a larger cell BFGS relaxes each form and saddle to 0.01 eV/Å or for 110 steps, with a saddle kept from moving along its unstable mode, or along its band if none is found. It counts as lost there if its fastest atom's distance to one of its 4 nearest neighbours changes by over 0.3 Å. Any band still running 120 minutes into the search is stopped, and so is any relaxation at 180 minutes. Fixed settings of the denser bands in PET-MAD: up to 12 hops that still have no saddle, and may decide the easiest path or the barrier that was asked for, get such bands from two starts, and keep the lower. Those have 7 to 35 images between their ends, whatever number the run has set, and springs of 5 eV/Å². FIRE moves them whole for up to 250 steps, and only then do their top images climb, by BFGS. They are given up 220 minutes into the search, and in this potential the search's other two limits on time are 180 minutes longer than usual. Within one search, any second potential only recalculates the energies, with no atom moved, and its figures aren't given here."]}, "run_times": {"this_calculation": ["The learned potential PET-MAD, relaxations and nudged elastic bands for a vacancy's hops, then single points of the smaller cell in PET-OMat (135 atoms, at least 2 paths, minima and saddles relaxed again with 271 atoms): 4.2 h on 16 vCPUs (AMD EPYC).", "The learned potential PET-OMat, relaxations and nudged elastic bands for a vacancy's hops, then single points of the smaller cell in PET-MAD (135 atoms, minima and saddles relaxed again with 271 atoms): 8.8 min on 16 vCPUs (Intel Xeon).", "Together these used 70 vCPU-hours."]}}